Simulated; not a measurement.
{"property": "binding of a point defect to a dislocation", "host": "CdTe", "host_structure": "zinc-blende", "dislocation": "30° Shockley partial", "burgers_vector": "1/6⟨112⟩, 2.68 Å long", "line": "⟨110⟩", "glide_plane": "{111}", "core": "Te core", "form": "another bonding, which relaxed from the start 'glide set, with its core atoms paired along the line'", "defect": "interstitial Ag", "series": ["Interstitials at the 30° Shockley partial (Te core) in CdTe, by defect", "Interstitial Ag at the dislocations of CdTe, by dislocation"], "definition": "The defect's energy in the perfect crystal less that at its best place found at the core, each over the same cell without it, so that a positive value means attraction. The defect is defined by the atoms added and removed, and may take any shape. The main value has the Fermi level 57% of the way up each method's own gap, which is about as near to the middle as the clean cores stay neutral in HSE06, and on each side the charge that HSE06 makes stable there, among those found. The cores' own bands keep their filling.", "cell": "A periodic cell of 576 atoms, 18.5 Å long along the line, has two straight dislocations of opposite sign, joined by a ribbon of intrinsic stacking fault. Each lies 22 Å from the nearest other, and the cell was strained to cancel its mean stress, except along the line. The two cores are chemically unlike, and can carry opposite charges, which shifts each one's electrostatic potential. One dislocation takes the defect.", "method": "Plane-wave PAW DFT in our DFT code, at 0 K, with no vibrations or spin–orbit coupling. Every run has a cutoff of 330 eV (the middle of its fade, and below the program's default for many elements), with our DFT code's larger frozen core for Cd and Te, and Gaussian smearing of 0.01 eV. r²SCAN relaxed the structures, at its own lattice. The values in HSE06 and a dielectric-dependent r²SCAN hybrid (13.3% exact exchange, which is 1/ε∞ in r²SCAN) are single points on those. Each supercell's energy follows our DFT code's search for lower electronic states, magnetic ones included. The reference is a perfect supercell of 576 atoms with the same length along the line. Forces are under 0.02 eV/Å, at the k-point (¼, ¼, ¼). Charged cells have Kumagai and Oba's correction, with r²SCAN's static permittivity (a mean of 10.7), and the two cells are aligned by the potential at the atoms farthest from the cores. A charge counts only where our own test finds its carriers bound to the defect, and not spread through the cell or along a core. A carrier that only a hybrid's own relaxation would trap is missed.", "search": "At the core the learned potential PET-MAD made 96 relaxations, from unlike hollows and other places and from random leaps. At each charge of the main search another learned potential relaxed 76 starts. In 80 more in all, the interstitial had changed places with a near atom. DFT relaxed 12 structures: the lowest of those, and at other charges its own lowest. The perfect crystal was searched likewise, with 6 in DFT.", "known_errors": "This kind of calculation missed its small check against measurements. In Si, r²SCAN binds neutral O 44% and neutral B 90% more strongly than measured, and neutral Au 53% more weakly, though measurements average over sites. A weaker check of sites, mostly against images of nitride alloys, passed with 9 of 10: in eight cases in GaN, AlN and diamond (four from one experiment) r²SCAN puts the solute on the observed side of the core, as its size alone would, and in GaN it picks the dislocation that gathers more Al, but not the one that gathers more Mg. Binding energies in other hosts, and the charge levels, are unchecked. In 15 repeats, a cell with 1.8 times the atoms changed r²SCAN's binding by 0.025 eV (3%) on average, and by up to 0.08 eV (20%) for a charged dopant in GaAs. In 5, a longer line changed it by 0.016 eV (1%) on average. In 29 random cases, two searches from different seeds, one twice as wide and neither with exchanges of atoms, gave main values within 0.05 eV in 25. For a vacancy and an interstitial in SiC they differed by 0.6 and 0.7 eV (19 and 66%). In 6 cases the energy at some charge differed by over 0.1 eV, so the other charges and the levels are less sure. On 67 bindings in 14 semiconductors, r²SCAN in VASP differed by 0.024 eV (2%) on average, and at most by 0.18 eV (43%), for Cu in InP. That leaves out five in which VASP ended in another spin state, and those in which it gave no value. In 58 tests of r²SCAN, PBEsol and RPBE on small cells, these settings gave forces within 0.5% of those at 600 eV with the default cores.", "doubts": ["A charged defect's binding here includes the electrostatic potential of a charged line, which depends on the distance to the other core, and in a real crystal on its screening."], "charge": {"at_the_core": 1, "in_the_perfect_crystal": 1}, "binding_energy_eV": {"r²SCAN": 1.13, "HSE06": 1.16, "dielectric-dependent r²SCAN hybrid": 1.19}, "agreement": "All find attraction. They span 0.06 eV, or 5% of their mean size.", "by_charge": {"+3": {"r²SCAN at the core": "2 Te + 2 Cd at 2.66–3.32 Å, 0.0 μB, but not stable while the clean core is neutral, so the core itself may hold these carriers", "r²SCAN in the perfect crystal": "leaves holes in a band"}, "+2": {"r²SCAN at the core": "2 Te + 1 Cd at 2.66–3.02 Å, 1.0 μB, but not stable while the clean core is neutral, so the core itself may hold these carriers", "r²SCAN in the perfect crystal": "not calculated"}, "+1": {"r²SCAN at the core": "2 Te + 2 Cd at 2.64–3.28 Å, 0.0 μB", "r²SCAN in the perfect crystal": "4 Te + 6 Cd at 2.89–3.36 Å, 0.0 μB", "binding_eV": {"r²SCAN": 1.13, "HSE06": 1.16}}, "0": {"r²SCAN at the core": "leaves electrons in a band", "r²SCAN in the perfect crystal": "leaves electrons in a band"}, "−1": {"r²SCAN at the core": "not calculated", "r²SCAN in the perfect crystal": "leaves electrons in a band"}}, "charge_levels": {"about": "Transitions between the charges that count, in eV above the perfect crystal's valence edge, so with no shallow, hydrogen-like ones. HSE06 has only the charges that r²SCAN makes stable in or near its gap, at the core or in the crystal. The core's are given only within the window in which the clean core stays neutral, as judged by the clean array's bands and by opening or forming a bond to trap two carriers, with like trials of one. Here it's narrowed by a deeper trap, which separate runs found by relaxing a guest's charged form without the guest.", "r²SCAN": {"crystal's_gap": 1.17, "in_the_perfect_crystal": "none found", "window": [0.55, 1.12], "at_the_core": "none found", "binding_eV_with_the_Fermi_level_at_the_window's_ends": [1.13, 1.13]}, "HSE06": {"crystal's_gap": 1.52, "in_the_perfect_crystal": "none found", "window": [0.86, 1.46], "at_the_core": "none found", "binding_eV_with_the_Fermi_level_at_the_window's_ends": [1.16, 1.16]}}, "by_place": {"about": "r²SCAN's binding at each unlike place that it relaxed, with the charge +1 there and in the perfect crystal.", "columns": ["x from the core's middle (Å)", "y", "the clean site's volume (% over the crystal's)", "nearest atoms", "binding (eV)"], "rows": [[1.7, -0.6, -0.2, "2 Te + 2 Cd at 2.64–3.28 Å", 1.13], [-2.2, -0.5, -0.4, "2 Te + 1 Cd at 2.64–2.96 Å", 1.11], [0.6, 0.7, 2.3, "4 Te + 1 Cd at 2.75–3.14 Å", 0.9]]}, "structures_in_r²SCAN": {"about": "Of the main states. Atoms are given in Å from the guest, with z along the line, and at the core y normal to {111}. The crystal's nearest neighbours are 2.84 Å apart. An interstitial's clean site is the six nearest atoms of the clean cell. A Löwdin charge depends on its basis, and suits only a comparison of the two places.", "clean_core": {"period_ang": 9.27, "in_9.27_ang_of_line": {"rings_of_3_4_5_or_7_atoms": {"4": 1}, "atoms_without_their_four_usual_neighbours": {"Te bonded to 3 Cd": 2}}, "shortest_and_longest_bonds_ang": {"Cd–Te": [2.76, 2.94]}, "least_and_greatest_bond_angle_deg": [84, 134]}, "at_the_core": {"ang_from_the_core's_middle": 1.8, "side": "the extra half-plane's (compressed)", "clean_site's_Voronoi_volume_percent_over_the_crystal's": -0.2, "electron's_potential_energy_at_the_clean_site_over_the_far_atoms'_eV": 0.5, "nearest_atoms": "2 Te + 2 Cd at 2.64–3.28 Å", "host_atoms_that_moved_over_0.3_bonds": 1, "Lowdin_charge_e": 0.35, "moment_added_to_the_cell_muB": 0.0, "charge_correction_eV": 0.06, "atoms": ["Ag 0.00 0.00 0.00", "Te 0.07 0.05 2.64", "Te -0.03 0.09 -2.66", "Cd -2.38 1.20 -1.29", "Cd 0.11 -2.66 -1.93", "Cd 2.57 1.14 -2.38", "Cd 2.64 1.17 2.34", "Te -3.74 0.23 1.00", "Te 1.42 -3.61 0.40", "Te 3.89 0.20 -0.04", "Cd 0.12 -2.75 2.81", "Cd -2.47 1.09 3.47", "Te -1.95 3.98 -0.83", "Te -2.55 -3.60 -1.57", "Cd -3.83 -2.60 0.79", "Cd 4.06 -2.63 0.18", "Te 2.22 3.95 1.82", "Cd 0.79 4.82 -0.55"]}, "in_the_perfect_crystal": {"nearest_atoms": "4 Te + 6 Cd at 2.89–3.36 Å", "host_atoms_that_moved_over_0.3_bonds": 0, "Lowdin_charge_e": 0.49, "moment_added_to_the_cell_muB": 0.0, "charge_correction_eV": 0.06, "atoms": ["Ag 0.00 0.00 0.00", "Te 0.00 -2.89 -0.01", "Te -1.37 0.98 2.36", "Te 2.73 0.98 -0.01", "Te -1.36 0.98 -2.37", "Cd -1.36 -1.91 2.35", "Cd 2.73 -1.91 -0.01", "Cd -1.36 -1.92 -2.37", "Cd 1.37 1.94 2.35", "Cd -2.72 1.94 -0.01", "Cd 1.36 1.95 -2.37"]}}, "run_times": ["r²SCAN relaxation of the host alone in the dipole's cell, with a search for lower electronic states, in our DFT code (576 atoms): 81 s on one H200.", "a search of a defect's sites and shapes, with the learned potential PET-MAD, 2 runs (576 atoms): 308 to 336 s each on 16 vCPUs (AMD EPYC, Intel Xeon).", "r²SCAN relaxation of the defect in the dipole's cell, with a search for lower electronic states, in our DFT code, 12 runs (577 atoms): 91 to 165 s each on one H100.", "relaxations with a learned potential, and not DFT, 12 runs (577 atoms): 7 to 28 s each on one shared H100.", "r²SCAN relaxation of the host after the guest has left, in the dipole's cell, with a search for lower electronic states, in our DFT code, 4 runs (576 atoms): 93 to 125 s each on one H100.", "HSE06 single point of the defect in the dipole's cell, with a search for lower electronic states, in our DFT code, 2 runs (577 atoms): 186 to 201 s each on one H100.", "HSE06 single point of the host alone in the dipole's cell, with a search for lower electronic states, in our DFT code (576 atoms): 143 s on one H200.", "r²SCAN relaxation of carriers that the clean core traps, in the dipole's cell, with a search for lower electronic states, in our DFT code, 7 runs (576 atoms): 87 to 180 s each on one H100.", "HSE06 single point of carriers that the clean core traps, in the dipole's cell, with a search for lower electronic states, in our DFT code, 3 runs (576 atoms): 159 to 165 s each on one H100.", "dielectric-dependent r²SCAN hybrid single point of the defect in the dipole's cell, with a search for lower electronic states, in our DFT code (577 atoms): 251 s on one H100.", "dielectric-dependent r²SCAN hybrid single point of the host alone in the dipole's cell, with a search for lower electronic states, in our DFT code (576 atoms): 204 s on one H200.", "r²SCAN relaxation of the host alone in the perfect supercell, with a search for lower electronic states, in our DFT code (576 atoms): 61 s on one H100.", "r²SCAN relaxation of the defect in the perfect supercell, with a search for lower electronic states, in our DFT code, 6 runs (577 atoms): 82 to 94 s each on one H100.", "HSE06 single point of the defect in the perfect supercell, with a search for lower electronic states, in our DFT code (577 atoms): 187 s on one H100.", "HSE06 single point of the host alone in the perfect supercell, with a search for lower electronic states, in our DFT code (576 atoms): 135 s on one H200.", "dielectric-dependent r²SCAN hybrid single point of the defect in the perfect supercell, with a search for lower electronic states, in our DFT code (577 atoms): 261 s on one H100.", "dielectric-dependent r²SCAN hybrid single point of the host alone in the perfect supercell, with a search for lower electronic states, in our DFT code (576 atoms): 201 s on one H200."]}